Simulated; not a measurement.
{"material": "amorphous SiO₂/largely crystalline HfO₂ with an oxide layer of 50% Mg and 50% Sr", "family": "dipole layers between amorphous silica and largely crystalline hafnia", "design": {"dopant": "Mg", "codopant": "Sr", "share": 50}, "added_cations_1e14_per_cm2": {"Mg": 3.63, "Sr": 3.63}, "method": "Learned potentials made this structure. NEP89 quenched the two films, and PET-MAD relaxed them, and then, with every mass set to 25 u, melted the middle of the stack at 5000 K, held it at 3200 K for 4.5 ps, cooled it to 1400 K in 9 ps and then to 100 K, and relaxed it. r²SCAN at 500 eV (PAW, Γ point, dipole correction) then relaxed it for up to 12 steps, towards 0.12 eV/Å. Atoms tagged 0 stayed where the potentials put them, and those tagged 2 moved as one body. The undoped stacks' and crystalline oxides' values were calculated beforehand in the DFT code, with the same PAW files. A threshold shift is the vacuum step of a blank, which is the same stack with a layer of HfO₂, less this stack's.", "check_against_measurements": "This method missed its check: for six elements, differences between mean shifts were 0.32 V off, where 0.25 was allowed and predicting no change gives 0.44. That supports a large change's direction, and not its size. The other quantities are unchecked. Measured with Sr alone, in other stacks: the most negative of five caps of unknown dose (Kirsch et al., Applied Physics Letters, 2008), whose shifts were 0.25 to 0.6 V in size (Sivasubramani et al., VLSI Symposium 2007).", "limits": "There is no silicon channel, gate metal or fixed charge, and the layer was put at the interface by hand. The potentials have no explicit long-range electrostatics. PET-MAD's energies favour large dipoles more than r²SCAN's do, so it probably exaggerates differences between layers. The slab's free faces can set its gap. The melt's height is fixed by an assumed volume for each oxide, which the added thickness mostly repeats.", "note": "This is one small glass. Its step scatters from glass to glass by 0.6 to 1.2 V, depending on the layer, so only the mean of many is a prediction. A state's shares are as the DFT code divides it among the atoms, and another division would give other shares.", "zero_of_the_shifts": "The blank only adds HfO₂ to HfO₂, which should shift nothing, yet its vacuum step lies 0.26 ± 0.05 V from that of the stack with no layer, for an unknown cause. So the zero of these shifts is unsure by about that much, and those from the blank were mostly more negative than the measured ones.", "threshold_shift_of_all_cells_V": {"mean": -0.717, "standard_error": 0.08, "cells": 128, "mean_from_the_stack_with_no_layer": -0.452}, "r2SCAN": {"vacuum_step_hafnia_less_silica_eV": -1.388, "slab_gap_eV": 3.597, "highest_filled_state_shares": {"O": 0.93, "Si": 0.04, "Hf": 0.0, "Sr": 0.04, "Mg": 0.0}, "lowest_empty_state_shares": {"O": 0.4, "Si": 0.0, "Hf": 0.6, "Sr": 0.0, "Mg": 0.0}, "threshold_shift_V": 0.614, "largest_force_left_eV_per_angstrom": 0.064, "dopants": {"Mg": {"effective_coordination_number": 4.42, "oxygen_bond_angstrom": 2.006, "share_of_its_oxygens_on_Si": 0.35, "share_of_its_oxygens_on_Hf": 0.71}, "Sr": {"effective_coordination_number": 5.1, "oxygen_bond_angstrom": 2.52, "share_of_its_oxygens_on_Si": 0.72, "share_of_its_oxygens_on_Hf": 0.39}}, "Si_O_Si_bridges": 43, "oxygens_on_one_Si": 11, "O_O_bonds": 0}, "structure_from_the_learned_potentials": {"cell_angstrom": [10.5, 10.5, 29.0], "elements": "O O O O O O Si O O O O Si O Si O O O O O O Si Si O O O Si O O Si Si O O Si O O O Si Si O O O Si O Si O Si O O O O O Si Si Si O O Si Si O Si O Si O Si O O O Si O O O Si O O O Hf O O O Hf Hf Hf O O O Hf Hf O O O O O O O O O O O Hf O O Hf O Hf O Hf O O Hf Hf O O Hf O O Hf Hf Hf O O O O O Hf Hf Hf O O O O O O Hf O O O Hf Hf O O Hf Hf O O Sr Mg O Sr O O O Sr O Mg Mg O O Sr O Mg", "tags": "1000110101101101010001000110101111010011010010111001100011011011001000101211222212112122121222211111122121122121211221122221211112122112111222121111111111111111", "positions_angstrom": [[0.037, 5.236, 15.496], [0.661, 9.747, 8.376], [6.392, 0.08, 6.111], [7.056, 6.276, 8.001], [9.223, 0.662, 11.758], [6.547, 4.51, 9.89], [3.548, 4.322, 8.623], [0.683, 1.881, 15.989], [1.014, 5.761, 5.753], [1.533, 9.496, 11.042], [9.821, 5.797, 12.492], [2.032, 4.522, 6.052], [2.501, 6.422, 14.462], [6.631, 9.75, 13.905], [0.21, 8.219, 6.258], [7.979, 7.741, 12.198], [8.786, 9.761, 7.101], [4.052, 5.189, 9.994], [6.623, 9.384, 8.525], [3.448, 2.837, 9.27], [7.683, 5.137, 8.932], [3.473, 7.612, 14.094], [4.848, 4.446, 7.654], [6.923, 8.059, 6.176], [3.56, 4.6, 5.4], [10.256, 6.243, 9.699], [5.455, 5.403, 14.924], [0.083, 6.417, 8.164], [1.509, 10.385, 9.663], [8.781, 2.547, 8.125], [6.189, 9.463, 12.318], [1.321, 4.373, 13.078], [1.272, 9.39, 12.665], [0.968, 0.211, 13.484], [0.452, 0.403, 5.998], [10.028, 3.156, 11.584], [10.4, 6.648, 6.554], [6.131, 1.59, 6.678], [0.79, 5.233, 10.453], [5.736, 4.651, 12.361], [1.228, 3.154, 5.603], [0.327, 4.541, 11.875], [7.602, 1.926, 7.238], [0.953, 1.858, 6.564], [10.073, 7.651, 10.53], [5.069, 4.354, 6.047], [8.78, 5.667, 9.97], [2.608, 8.858, 13.458], [8.71, 1.951, 9.621], [2.431, 1.623, 7.174], [10.278, 2.245, 7.618], [5.603, 1.695, 15.325], [9.854, 1.732, 10.784], [3.51, 1.493, 8.366], [5.62, 2.829, 5.727], [5.017, 1.381, 7.832], [6.157, 7.744, 12.472], [5.486, 5.305, 10.854], [8.871, 6.285, 6.068], [6.176, 4.327, 13.931], [0.757, 1.275, 10.087], [7.275, 6.494, 6.409], [5.977, 6.866, 11.062], [9.511, 7.355, 12.05], [2.263, 4.556, 7.664], [8.531, 4.134, 7.993], [8.032, 10.282, 14.444], [10.399, 9.663, 6.93], [6.222, 5.468, 5.654], [3.064, 0.186, 9.175], [0.151, 8.137, 12.974], [7.186, 9.444, 6.99], [4.614, 7.336, 12.983], [3.995, 10.23, 23.588], [2.306, 3.122, 17.89], [9.132, 10.008, 19.535], [9.231, 2.584, 21.586], [7.491, 7.79, 23.542], [7.497, 10.233, 23.59], [5.742, 3.831, 23.17], [5.653, 4.908, 19.396], [7.494, 1.173, 22.065], [4.197, 1.869, 16.138], [7.016, 1.698, 16.145], [3.992, 2.538, 23.537], [9.304, 4.566, 19.628], [3.997, 6.418, 22.064], [9.244, 0.054, 21.776], [7.718, 6.381, 16.326], [3.991, 4.981, 23.596], [2.333, 0.609, 17.93], [2.237, 2.577, 21.585], [0.497, 4.977, 23.6], [9.239, 7.831, 21.584], [5.746, 0.055, 21.773], [6.85, 8.667, 16.953], [9.016, 3.26, 17.551], [9.36, 5.784, 18.038], [2.207, 4.59, 19.484], [7.454, 6.165, 19.895], [5.466, 0.195, 14.592], [5.746, 9.083, 23.162], [5.74, 2.581, 21.582], [7.855, 7.339, 18.241], [7.492, 4.982, 23.6], [8.822, 4.763, 16.134], [7.758, 4.228, 14.411], [0.487, 2.535, 23.54], [9.241, 3.832, 23.174], [5.73, 9.991, 19.68], [5.746, 5.302, 21.78], [3.97, 0.852, 19.984], [7.494, 6.421, 22.07], [3.937, 6.045, 19.997], [4.208, 8.892, 19.218], [2.248, 9.08, 23.163], [0.498, 6.415, 22.067], [5.837, 7.116, 15.968], [9.565, 8.391, 18.404], [2.253, 7.827, 21.578], [7.486, 2.539, 23.543], [4.001, 7.788, 23.536], [9.245, 5.305, 21.788], [2.378, 9.872, 19.519], [3.994, 1.169, 22.062], [0.602, 1.887, 17.907], [0.484, 0.43, 19.818], [0.397, 3.381, 19.405], [2.214, 5.755, 17.901], [0.502, 7.786, 23.534], [4.027, 3.614, 19.666], [2.245, 5.299, 21.778], [9.245, 9.084, 23.168], [7.464, 3.693, 19.657], [5.764, 0.761, 18.164], [0.495, 10.226, 23.593], [7.364, 2.189, 18.258], [4.069, 2.101, 18.276], [0.5, 5.902, 20.034], [2.242, 0.051, 21.774], [0.493, 1.167, 22.067], [2.243, 3.831, 23.17], [9.009, 0.621, 17.844], [5.746, 7.83, 21.578], [9.628, 1.623, 13.981], [0.541, 6.954, 18.322], [5.506, 6.382, 17.898], [2.558, 0.095, 15.436], [5.579, 2.817, 14.158], [1.828, 8.368, 18.48], [6.562, 8.099, 14.202], [7.757, 9.737, 10.38], [4.094, 8.131, 15.536], [3.534, 7.206, 18.444], [7.772, 10.311, 16.419], [5.722, 3.412, 17.898], [7.574, 0.928, 19.971], [2.38, 4.285, 15.669], [7.382, 8.895, 19.582], [0.719, 6.136, 13.949]]}, "structure_after_r2SCAN": {"cell_angstrom": [10.5, 10.5, 29.0], "elements": "O O O O O O Si O O O O Si O Si O O O O O O Si Si O O O Si O O Si Si O O Si O O O Si Si O O O Si O Si O Si O O O O O Si Si Si O O Si Si O Si O Si O Si O O O Si O O O Si O O O Hf O O O Hf Hf Hf O O O Hf Hf O O O O O O O O O O O Hf O O Hf O Hf O Hf O O Hf Hf O O Hf O O Hf Hf Hf O O O O O Hf Hf Hf O O O O O O Hf O O O Hf Hf O O Hf Hf O O Sr Mg O Sr O O O Sr O Mg Mg O O Sr O Mg", "tags": "1000110101101101010001000110101111010011010010111001100011011011001000101211222212112122121222211111122121122121211221122221211112122112111222121111111111111111", "positions_angstrom": [[-0.024, 5.243, 15.406], [0.661, 9.747, 8.376], [6.392, 0.08, 6.111], [7.056, 6.276, 8.001], [9.262, 0.605, 11.701], [6.524, 4.497, 9.847], [3.548, 4.322, 8.623], [0.597, 1.908, 15.844], [1.014, 5.761, 5.753], [1.472, 9.499, 11.005], [9.809, 5.768, 12.445], [2.032, 4.522, 6.052], [2.472, 6.398, 14.332], [6.539, 9.755, 13.757], [0.21, 8.219, 6.258], [7.941, 7.695, 12.141], [8.786, 9.761, 7.101], [4.017, 5.212, 9.964], [6.623, 9.384, 8.525], [3.448, 2.837, 9.27], [7.683, 5.137, 8.932], [3.417, 7.605, 13.965], [4.848, 4.446, 7.654], [6.923, 8.059, 6.176], [3.56, 4.6, 5.4], [10.259, 6.214, 9.691], [5.379, 5.371, 14.815], [0.083, 6.417, 8.164], [1.506, 10.399, 9.644], [8.781, 2.547, 8.125], [6.146, 9.457, 12.165], [1.297, 4.324, 13.048], [1.191, 9.391, 12.616], [0.894, 0.194, 13.46], [0.452, 0.403, 5.998], [9.991, 3.128, 11.565], [10.4, 6.648, 6.554], [6.131, 1.59, 6.678], [0.788, 5.188, 10.426], [5.697, 4.683, 12.275], [1.228, 3.154, 5.603], [0.31, 4.501, 11.845], [7.602, 1.926, 7.238], [0.953, 1.858, 6.564], [10.07, 7.624, 10.507], [5.069, 4.354, 6.047], [8.778, 5.649, 9.975], [2.545, 8.85, 13.359], [8.702, 1.935, 9.609], [2.431, 1.623, 7.174], [10.278, 2.245, 7.618], [5.489, 1.698, 15.154], [9.858, 1.71, 10.75], [3.51, 1.493, 8.366], [5.62, 2.829, 5.727], [5.017, 1.381, 7.832], [6.1, 7.751, 12.354], [5.462, 5.321, 10.78], [8.871, 6.285, 6.068], [6.115, 4.314, 13.822], [0.775, 1.306, 10.052], [7.275, 6.494, 6.409], [5.956, 6.879, 10.946], [9.471, 7.324, 12.012], [2.263, 4.556, 7.664], [8.531, 4.134, 7.993], [7.93, 10.292, 14.309], [10.399, 9.663, 6.93], [6.222, 5.468, 5.654], [3.064, 0.186, 9.175], [0.081, 8.135, 12.94], [7.186, 9.444, 6.99], [4.552, 7.335, 12.846], [3.854, 10.246, 23.394], [2.184, 3.14, 17.73], [8.998, 10.022, 19.357], [9.091, 2.599, 21.393], [7.351, 7.806, 23.349], [7.356, 10.248, 23.397], [5.602, 3.847, 22.977], [5.522, 4.91, 19.225], [7.353, 1.188, 21.872], [4.081, 1.894, 15.958], [6.89, 1.705, 15.98], [3.852, 2.553, 23.344], [9.176, 4.582, 19.48], [3.857, 6.433, 21.871], [9.104, 0.069, 21.583], [7.654, 6.427, 16.142], [3.851, 4.996, 23.402], [2.23, 0.629, 17.764], [2.097, 2.593, 21.392], [0.357, 4.993, 23.406], [9.099, 7.847, 21.391], [5.606, 0.07, 21.58], [6.716, 8.674, 16.821], [8.902, 3.251, 17.366], [9.224, 5.786, 17.881], [2.083, 4.62, 19.296], [7.322, 6.174, 19.721], [5.36, 0.194, 14.43], [5.606, 9.098, 22.969], [5.6, 2.596, 21.389], [7.75, 7.354, 18.087], [7.352, 4.998, 23.406], [8.749, 4.789, 15.995], [7.693, 4.208, 14.286], [0.347, 2.551, 23.347], [9.101, 3.848, 22.981], [5.602, 10.0, 19.489], [5.605, 5.317, 21.587], [3.841, 0.853, 19.8], [7.354, 6.436, 21.877], [3.799, 6.063, 19.803], [4.078, 8.901, 19.037], [2.107, 9.095, 22.969], [0.358, 6.43, 21.874], [5.75, 7.1, 15.83], [9.454, 8.403, 18.238], [2.113, 7.842, 21.385], [7.346, 2.554, 23.349], [3.861, 7.804, 23.342], [9.105, 5.32, 21.594], [2.253, 9.876, 19.336], [3.853, 1.184, 21.869], [0.492, 1.91, 17.753], [0.354, 0.444, 19.626], [0.266, 3.405, 19.241], [2.096, 5.771, 17.712], [0.362, 7.801, 23.341], [3.896, 3.624, 19.501], [2.105, 5.315, 21.584], [9.104, 9.099, 22.974], [7.34, 3.703, 19.475], [5.631, 0.768, 17.975], [0.355, 10.242, 23.4], [7.24, 2.206, 18.076], [3.941, 2.115, 18.11], [0.372, 5.934, 19.843], [2.102, 0.067, 21.58], [0.353, 1.183, 21.874], [2.103, 3.846, 22.977], [8.865, 0.619, 17.668], [5.606, 7.845, 21.385], [9.543, 1.631, 13.917], [0.429, 6.965, 18.114], [5.393, 6.375, 17.729], [2.493, 0.05, 15.338], [5.492, 2.809, 13.981], [1.708, 8.4, 18.257], [6.477, 8.113, 14.071], [7.83, 9.676, 10.333], [4.021, 8.138, 15.404], [3.416, 7.221, 18.235], [7.633, 10.308, 16.274], [5.588, 3.427, 17.73], [7.435, 0.944, 19.783], [2.332, 4.187, 15.455], [7.26, 8.906, 19.417], [0.684, 6.135, 13.885]]}, "run_times": ["melt and quench of 2 cells with the learned potential PET-MAD, 64 runs (160 atoms): 1,977 to 6,755 s each on 4 vCPUs (AMD EPYC, Intel Xeon).", "r²SCAN relaxation, 128 runs (160 atoms): 87 to 1,146 s each on 16 vCPUs (AMD EPYC, Intel Xeon).", "HSE06 single point, 4 runs (160 atoms): 406 to 487 s each on 16 vCPUs (AMD EPYC)."]}